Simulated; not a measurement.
{"formula": "PdAuO2", "space_group": "P6_3/mmc", "property": "Bader charges", "method": {"name": "r²SCAN, with Bader's analysis of the density", "program": "our DFT code", "known_error": "In our tests on over 100 crystals, our DFT code's and VASP's mean charges of an element differed by 0.01 e in the median, and by about 0.3 e at most, in perchlorates, where our DFT code's match a calculation with all the electrons."}, "notes": ["A Bader charge is not an oxidation state: in a salt it's usually smaller, and in an alloy it also counts how the atoms share the space.", "Our own script averages the atoms' charges, and gives any maximum of the density on a bond between two like atoms of a non-metal or metalloid to those atoms.", "Electrons between the atoms, as in an electride, count as an atom's unless the density has a maximum there.", "The values leave out spin–orbit coupling.", "The remaining notes are on the crystal's structure and ground state.", "Without a U, r²SCAN can turn an insulating oxide or halide with moments into a metal.", "r²SCAN can give a metal moments that are too large, or that the real one lacks, and can choose the wrong order."], "caution": "The crystal's structure or ground state is in some doubt; see the notes after the results.", "structure": {"cell": {"a": 3.221, "c": 12.05}, "sites": [["Pd", "2a", 0, 0, 0], ["Au", "2c", "1/3", "2/3", 0.25], ["O", "4f", "1/3", "2/3", 0.0821]], "relaxed_in": "r²SCAN", "starting_structure": "a calculated one from the Alexandria database"}, "values": {"mean_charges_e": {"Pd": 1.25, "Au": 0.48, "O": -0.86}, "mean_basin_volumes_Å3": {"Pd": 12.6, "Au": 21.2, "O": 10.2}}, "ground_state": {"method": "r²SCAN", "program": "our DFT code", "energy_above_hull_meV_per_atom": 69, "magnetic_order": "antiferromagnetic"}, "notes_on_the_results": {"notes": ["The remaining notes are on the crystal's structure and ground state.", "Another structure of this formula, one from the Materials Project in space group C2/m, lies 28 meV per atom below the crystal."]}, "run_times": {"this_property": ["Our DFT code, r²SCAN single point with Bader charges (8 atoms, 900 k-points, spin-polarised): 26 s on 16 vCPUs (Intel Xeon)."]}}